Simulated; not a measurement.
{"formula": "C14H15NO", "space_group": "Pc", "property": "orbital make-up of the electronic states", "method": {"name": "r²SCAN+rVV10, with Löwdin's projections of the states", "program": "our DFT code", "known_error": "In our tests on 61 crystals, our DFT code and VASP agreed within 0.05 eV on a centre and 1 point on a share nine times in ten, but another choice of orbitals often changes a share by 10 to 60% of itself, and typically moves a centre by 0.1 eV, or by 0.3 for an early metal's d and 0.7 for a metal's p."}, "notes": ["Our DFT code projects the states on free atoms' orbitals, made orthogonal by Löwdin's method, and our own script averages over energy, so counts and shares are approximate.", "A shell's centre is the mean energy of the middle 80% of its filled states, over all its element's atoms, and its marks are the means around their 10% and 90% points. Its count includes its share of the bonds, so a formally empty shell has one too.", "Energies are from the valence-band top, and states are counted down to −12 eV. A shell may have gaps between its marks, so its centre is a mean and needn't be a level. Weight in a distant band can pull a mark far out, and the centre too.", "The shares of the highest filled and the lowest empty state are means over any states that are degenerate with them. Those within 0.3 eV can differ, since a flatter band nearby can outweigh that state.", "The rest of the states lies in shells that aren't named, such as most elements' outer s, or in no orbital, as between the atoms.", "The remaining notes are on the crystal's structure and ground state.", "In a crystal of molecules, the gap in r²SCAN+rVV10 was typically 35 to 45% narrower than by G₀W₀ in our tests."], "caution": "Some of these results are doubtful; see the notes after them.", "structure": {"cell": {"a": 13.452, "b": 5.182, "c": 7.972, "beta": 106.24}, "sites": [["C", "2a", 0, 0.0313, 0], ["C", "2a", 0.0052, 0.4149, 0.173], ["C", "2a", 0.0546, 0.1985, 0.1303], ["C", "2a", 0.339, 0.2698, 0.69], ["C", "2a", 0.3883, 0.4472, 0.8178], ["C", "2a", 0.3958, 0.0651, 0.6505], ["C", "2a", 0.4925, 0.4193, 0.9053], ["C", "2a", 0.4999, 0.0393, 0.739], ["C", "2a", 0.5501, 0.2141, 0.868], ["C", "2a", 0.6633, 0.184, 0.959], ["C", "2a", 0.7326, 0.337, 0.8699], ["C", "2a", 0.8456, 0.2934, 0.9568], ["C", "2a", 0.8967, 0.0789, 0.9151], ["C", "2a", 0.9017, 0.4596, 0.0863], ["H", "2a", 0.0375, 0.1375, 0.4662], ["H", "2a", 0.0471, 0.4526, 0.7737], ["H", "2a", 0.1794, -0.0127, 0.1796], ["H", "2a", 0.2024, 0.4617, 0.6287], ["H", "2a", 0.212, 0.2477, 0.4778], ["H", "2a", 0.3451, 0.3908, 0.3473], ["H", "2a", 0.3587, 0.0758, 0.0519], ["H", "2a", 0.5288, 0.4404, 0.5051], ["H", "2a", 0.5423, 0.1237, 0.2087], ["H", "2a", 0.6805, 0.2476, 0.0951], ["H", "2a", 0.6849, -0.0202, 0.9617], ["H", "2a", 0.7131, 0.2793, 0.7323], ["H", "2a", 0.7139, 0.4575, 0.3725], ["H", "2a", 0.856, 0.0543, 0.3136], ["H", "2a", 0.8646, 0.3702, 0.62], ["O", "2a", 0.1562, 0.1566, 0.2176], ["N", "2a", 0.2314, 0.2872, 0.6083]], "relaxed_in": "r²SCAN+rVV10", "starting_structure": "a measured one from the Crystallography Open Database"}, "values": {"filled_shells": {"C 2p": {"electrons_per_atom": 2.9, "centre_eV": -4.82, "lower_mark_eV": -9.4, "upper_mark_eV": -0.9}, "H 1s": {"electrons_per_atom": 0.7, "centre_eV": -5.94, "lower_mark_eV": -10.1, "upper_mark_eV": -3.0}, "O 2p": {"electrons_per_atom": 4.7, "centre_eV": -5.2, "lower_mark_eV": -9.4, "upper_mark_eV": -1.6}, "N 2p": {"electrons_per_atom": 4.1, "centre_eV": -5.68, "lower_mark_eV": -9.0, "upper_mark_eV": -1.2}}, "shares_within_0.3_eV_of_the_valence_band_top_percent": {"C 2p": 74, "N 2p": 14, "O 2p": 7, "H 1s": 2, "the rest": 2}, "shares_within_0.3_eV_of_the_conduction_band_bottom_percent": {"C 2p": 88, "H 1s": 2, "the rest": 10}, "shares_of_the_highest_filled_state_percent": {"C 2p": 72, "N 2p": 16, "O 2p": 7, "H 1s": 2, "the rest": 2}, "shares_of_the_lowest_empty_state_percent": {"C 2p": 87, "H 1s": 2, "the rest": 11}}, "ground_state": {"method": "r²SCAN+rVV10", "program": "our DFT code", "energy_above_hull_meV_per_atom": 130, "magnetic_order": "none"}, "notes_on_the_results": {"notes": ["What a shell has below the lowest energy that is counted, as in the 2s bands of N, O and F, is left out, so its count can be short. That limit may run through a band here, so the marks and centres of H 1s may depend on it.", "The remaining notes are on the crystal's structure and ground state.", "Its volume ends 5% smaller than in the measured structure from which it began. The calculation leaves out thermal and zero-point expansion."]}, "run_times": {"this_property": ["Our DFT code, r²SCAN+rVV10 single point with density of states (62 atoms, 60 k-points, 440-point k-mesh for the density of states): 2.1 min on 16 vCPUs (AMD EPYC)."]}}